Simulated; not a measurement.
{"formula": "SrFeRuGe2", "space_group": "I-4m2", "property": "plasma frequency and Fermi velocity", "method": {"name": "r²SCAN", "program": "The DFT code and BoltzTraP2 26.3.1", "known_error": "In our tests on 28 metals, its plasma frequencies missed the measured ones by 13% in the median and were mostly too high, most of all in the magnets Fe and FeSn, at 1.7 and 2.6 times the measured."}, "notes": ["BoltzTraP2 interpolated the bands from 187 irreducible k-points. The sums over the Fermi surface are at 300 K, without spin–orbit coupling. The plasma frequency is Drude's, unscreened. All electrons are taken to have one mean free path λ, which isn't calculated. Correlations that make electrons heavier are left out.", "These are the figures of the magnetic order that is given, and can change much with that order.", "The remaining notes are on the crystal's structure and ground state.", "r²SCAN puts the magnetic metals Cr, Fe and Co too low in energy beside many of their compounds, so one that has been made can seem unstable, most of all where that element is among its competing phases.", "A non-collinear magnetic order, of which none was calculated, may be lower.", "r²SCAN can give a metal moments that are too large, or that the real one lacks, and can choose the wrong order."], "caution": "The crystal's structure or ground state is in some doubt; see the notes after the results.", "values": {"plasma_frequency_eV": 3.34, "rms_fermi_velocity_1e5_m_per_s": 4.6, "resistivity_times_mean_free_path_1e-16_ohm_m2": 21.4, "lowest_plasma_frequency_eV": 3.11, "highest_plasma_frequency_eV": 3.45, "resistivity_times_mean_free_path_along_best_axis_1e-16_ohm_m2": 18.4, "resistivity_times_mean_free_path_along_worst_axis_1e-16_ohm_m2": 31.7, "spin_polarisation_of_current_percent": 29}, "structure": {"cell": {"a": 4.061, "c": 11.367}, "sites": [["Sr", "2a", 0, 0, 0], ["Fe", "2c", 0, 0.5, 0.25], ["Ru", "2d", 0, 0.5, 0.75], ["Ge", "4e", 0, 0, 0.3712]], "relaxed_in": "r²SCAN", "starting_structure": "a calculated one from the Alexandria database"}, "ground_state": {"method": "r²SCAN", "program": "dft", "energy_above_hull_meV_per_atom": 53, "magnetic_order": "ferromagnetic", "kind_of_order_is_decided_in_this_method": false}, "notes_on_the_results": {"notes": ["The plasma frequency is 3.45 eV in the ab plane and 3.11 along c, with a root mean square of 3.34.", "The resistivity times λ is 18.4 × 10⁻¹⁶ Ω m² in the ab plane and 31.7 along c, with a harmonic mean of 21.4.", "The mean plasma frequency is 2.68 eV for the majority spin and 1.99 eV for the minority spin, which add in squares. In these sums the two spins have 0.16 and 0.22 states per eV and atom, with root-mean-square velocities of 5.72 and 3.59 × 10⁵ m/s. With one relaxation time, the current's spin polarisation is 29%, in favour of the majority spin.", "The remaining notes are on the crystal's structure and ground state.", "The magnetic order is undecided, since the lowest states are too close to rank with confidence."]}, "run_times": {"this_property": ["r²SCAN single point with band energies, 3 runs (5 atoms, 12×12×12 k-mesh, spin-polarised): from 10 s (bands at 87 k-points) to 35 s (bands at 320 k-points) on 16 vCPUs (AMD EPYC), summing to 68 s.", "BoltzTraP2, band interpolation and Boltzmann transport, 2 runs (5 atoms, 9 bands): 6 s (87 irreducible k-points) and 9 s (187 irreducible k-points) on 4 vCPUs (Intel Xeon).", "Together these used 19 vCPU-minutes."]}}